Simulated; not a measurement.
{"title": "Hf dissolved in hexagonal MoC", "series": ["Guests in hexagonal MoC, on the Mo site", "Hf in conducting carbides, on a metal's site"], "method": "Plane-wave PAW DFT in our DFT code, in a neutral periodic cell of the ideal crystal, of fixed size, at 0 K, with no zero-point energy or spin–orbit coupling. The learned potential PET-OMat-S 1.0 proposed starting structures, and gives none of the values. r²SCAN relaxed them with quicker settings: a 2×2×2 k-mesh, a smearing of 0.2 eV, coarser grids, larger cores for a host's late metals, and plane waves that fade out around 390 eV. r²SCAN's energies are single points at those structures, on a 6×6×6 mesh (interpolated from a coarser one) with that cutoff at 450 eV and a search for lower electronic and magnetic states, and are extrapolated from a smearing of 0.1 eV to none. PBEsol, RPBE and optB86b-vdW gave single points on the coarse mesh, with spin only where r²SCAN has moments and with those structures stretched to each one's own lattice, and take r²SCAN's correction for the mesh.", "definitions": "A solution energy is that of putting one guest atom in the crystal, and is positive where that costs energy. The guest comes from hexagonal close-packed Hf. A removed host atom goes to a reservoir at either of two limits. Each is where the host meets that pure element (body-centred cubic Mo; diamond) or, if that comes first, where the other element's vacancies cost nothing. Each method has its own limits, which are named as in r²SCAN. These are outer bounds, which ignore antisites, the host's other compounds and any that the guest would form. A relaxation volume is by how much the defect would swell the crystal at a fixed shape (which the bulk modulus also assumes), from the cell's pressure. The strain energy is roughly what that swelling would take off the solution energy, and hasn't been taken off. A route's highest saddle includes the making of any vacancy, and so is its activation energy in equilibrium, along its easiest direction. Routes and sites that aren't listed aren't compared, and may be lower.", "known_errors": "These solution energies haven't been checked against measurements. In compounds, activation energies were on average 51% off the measured ones, and 9 of 10 were too high. That misses our mark for the values. In tests, a final mesh 1.6 times as dense moved 9 solution energies by 0.03 eV on average (0.9% of their size, and 0.06 eV at most). Cells of twice the size moved 15 solution energies by 0.05 eV on average (1.4% of their size, and 0.19 eV at most). VASP in our DFT code's place moved 9 solution energies by 0.01 eV on average (0.3% of their size, and 0.03 eV at most).", "host": {"name": "hexagonal MoC", "structure": "WC type", "space_group": "P-6m2 (187)", "r²SCAN lattice constants, Å": [2.912, 2.912, 2.817], "r²SCAN bulk modulus, GPa": 365, "supercell": "128 sites, at least 11.27 Å from their images", "formation energy, eV per atom": {"r²SCAN": -0.21, "PBEsol": -0.23, "RPBE": -0.18, "optB86b-vdW": -0.23}, "r²SCAN mean Bader charges, e": {"Mo": 1.34, "C": -1.34}, "r²SCAN chemical potentials, in eV from the pure elements'": {"Mo-rich": {"Mo": 0.0, "C": -0.43}, "C-rich": {"Mo": -0.43, "C": 0.0}}}, "sites": {"on the Mo site": {"solution energy, eV": {"against pure Mo": {"r²SCAN": 0.47, "PBEsol": 0.66, "RPBE": 0.61, "optB86b-vdW": 0.52}, "Mo-rich": {"r²SCAN": 0.47, "PBEsol": 0.66, "RPBE": 0.61, "optB86b-vdW": 0.52}, "C-rich": {"r²SCAN": 0.04, "PBEsol": 0.21, "RPBE": 0.24, "optB86b-vdW": 0.07}}, "agreement": "r²SCAN, PBEsol, RPBE and optB86b-vdW put its value against pure Mo from 0.47 to 0.66 eV, a spread of 40% of r²SCAN's value.", "in r²SCAN": {"guest's nearest atoms' distances, Å": {"C": [2.27, 2.27, 2.27, 2.27, 2.27, 2.27], "Mo": [2.83, 2.83, 2.93, 2.93, 2.94, 2.94, 2.94, 2.94]}, "guest's Bader charge, e": 1.87, "guest's Bader volume, Å³": 10.4, "guest's moment, μB": 0.0, "relaxation volume, Å³": 4.6, "those distances in the perfect crystal, Å": {"C": [2.19, 2.19, 2.19, 2.19, 2.19, 2.19], "Mo": [2.82, 2.82]}, "guest's distance from the site, Å": 0.0, "largest move of a host atom, Å": 0.08, "strain energy of the fixed cell, eV": 0.02, "atoms around the guest (x y z from it, Å)": "C -1.50 -0.86 -1.47; C -1.50 -0.86 1.47; C 1.50 -0.86 -1.47; C 1.50 -0.86 1.47; C 0.00 1.73 -1.47; C 0.00 1.73 1.47; Mo 0.00 0.00 -2.83; Mo 0.00 0.00 2.83; Mo -2.93 0.00 0.00; Mo 2.93 0.00 0.00; Mo -1.47 -2.54 0.00; Mo 1.47 -2.54 0.00; Mo -1.47 2.54 0.00; Mo 1.47 2.54 0.00"}}}, "compared": {"Mo-rich": {"each route's highest saddle over the guest on its lowest site, eV": {"by Mo vacancies": {"r²SCAN": 8.54, "PBEsol": 9.02, "RPBE": 8.1, "optB86b-vdW": 8.75}}}, "C-rich": {"each route's highest saddle over the guest on its lowest site, eV": {"by Mo vacancies": {"r²SCAN": 8.11, "PBEsol": 8.57, "RPBE": 7.73, "optB86b-vdW": 8.3}}}}, "run_times": ["r²SCAN relaxation of the perfect supercell, in our DFT code (128 atoms): 54 s on 16 vCPUs (AMD EPYC).", "r²SCAN single points at the full cutoff, on the fine mesh with a search for lower electronic states, and on the coarse mesh, in our DFT code (128 atoms): 450 s on 16 vCPUs (AMD EPYC).", "single points in PBEsol, RPBE, optB86b-vdW, in our DFT code (128 atoms): 96 s on 8 vCPUs (AMD EPYC).", "relaxations of a reference crystal or molecule in each functional, in our DFT code, 8 runs (1 to 8 atoms): 5 to 24 s each on 8 vCPUs (AMD EPYC).", "a search for single sites' forms with the learned potential PET-OMat-S 1.0, which only proposes structures (128 atoms): 66 s on 4 vCPUs (AMD EPYC).", "r²SCAN relaxations of one site, in our DFT code (128 atoms): 74 s on 8 vCPUs (AMD EPYC 9755).", "r²SCAN single points at the full cutoff, on the fine mesh with a search for lower electronic states, and on the coarse mesh, in our DFT code (128 atoms): 58 s on one H100.", "single points in PBEsol, RPBE, optB86b-vdW, in our DFT code (128 atoms): 11 s on one H100."]}